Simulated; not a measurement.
{"formula": "AlN", "space_group": "P6_3mc", "property": "point defect", "of": {"defect": "Si on Al's site"}, "method": {"name": "HSE06 supercell at one k-point, with the atoms relaxed from where r²SCAN left them after a search in PBEsol, and corrected for its size, with r²SCAN's changes of energy in a larger supercell of 156 atoms", "program": "VASP 6.6.1, with our DFT code for the band gap and the permittivities, and pydefect 0.10.1 for the correction", "known_error": "Twenty donors' levels were 0.13 eV from measured ones on average, but the eight deeper than 0.1 eV were 0.3 off and the worst 1.2; those tests had no larger supercell and no relaxation in the hybrid."}, "notes": ["Charges from +1 to −3 were calculated, in a supercell of 64 atoms whose images lie 9.6 Å apart. There, at one mean-value k-point, away from Γ, VASP relaxed 18 defect structures with PBEsol, and then, with r²SCAN, the best at each charge that the defect held. A relaxation stops, often at its first step in the second functional, once it is predicted to gain under 4 meV more in the first or 8 meV in the second, and that gain is counted. One that runs out of steps may have up to 50 meV left. The size correction (after Kumagai and Oba) uses a static permittivity of 7.7 to 9.1 by axis.", "Only the nearest neighbours are listed, so longer bonds may be left out.", "The remaining notes are on the crystal's structure and ground state.", "The gap in r²SCAN is typically 20 to 30% too narrow, by our tests."], "caution": "Some of these results are doubtful; see the notes after them.", "structure": {"cell": {"a": 3.107, "c": 4.979}, "sites": [["Al", "2b", "1/3", "2/3", 0], ["N", "2b", "1/3", "2/3", 0.3816]], "relaxed_in": "r²SCAN", "starting_structure": "a measured one from the Crystallography Open Database"}, "values": {"host_band_gap_eV": 5.6, "stable_charges": [1, 0], "further_charges_may_be_stable": true, "transition_levels": [{"charges": "+1/0", "above_valence_band_eV": null, "below_conduction_band_eV": null}]}, "ground_state": {"method": "r²SCAN", "program": "our DFT code", "energy_above_hull_meV_per_atom": 0, "magnetic_order": "none"}, "notes_on_the_results": {"notes": ["VASP then relaxed the perfect cell and five of the defect's structures in HSE06, on the same lattice. The perfect cell's atoms hardly moved. The valence-band top is the perfect cell's highest level, moved by r²SCAN's step from its k-point to the true top, and the gap of 5.6 eV is HSE06's by our DFT code.", "With r²SCAN, VASP also relaxed the states that are stable or nearly so in a larger supercell, of 156 atoms whose images lie 12.3 Å apart, and corrected them likewise. That changed their energies by −0.01 eV at +1 and +0.17 eV at −1. HSE06 wasn't run in that cell, and its energies at those charges are given the same changes.", "As the Fermi level rises through the gap, the defect's charge goes from +1 to 0. (+1/0) isn't settled: at a charge of 0, the search for a trapped electron found only one that has at most a quarter of its orbital on any one atom, and whose depth this method can't give. Such a carrier can still be a small polaron that one atom shares with its neighbours. By r²SCAN or r²SCAN+rVV10, with the self-interaction taken out, most that we examined had over two thirds of their orbital on seven atoms. It isn't known whether the defect can turn negative.", "Counting from the valence-band top, the study from r²SCAN's energies, in the same gap, has (+1/0) not settled.", "At a charge of +1, it has 4 N at 1.78 Å, where Al had 4 N at 1.89 Å.", "At a charge of −1 it can rearrange, but the best such structure that was found misses being stable by 0.10 eV where it comes nearest: it has 3 N at 1.86 Å, where Al had 4 N at 1.89 Å, and one N atom has moved 0.9 Å away from the defect's site.", "The defect's own relaxation in HSE06 gained 0.00 eV at +1, 0.01 eV at 0, 0.01 eV at −1, 0.01 eV at −2 and 0.02 eV at −3.", "These further numbers aren't settled. By HSE06's own states, at +1, 0, −1, −2 and −3, (+1/0) lies 0.10 eV inside the conduction band.", "HSE06 often makes so wide a gap too narrow, by a few tenths of an eV or, in the widest, by over 2 eV, so levels may lie further from one edge or both than is given, and one just inside the true gap may be missed.", "The remaining notes are on the crystal's structure and ground state.", "Only estimates put some other structures of this formula higher, so one may still be lower. They rest partly on a stored DFT result in our DFT code's r²SCAN, and partly on structures that a learned potential relaxed, and DFT didn't."]}, "run_times": {"this_property": ["Our DFT code, r²SCAN single point (4 atoms, 320 k-points): 4 s on 4 vCPUs (AMD EPYC).", "Our DFT code, HSE06 single point (4 atoms, 144 k-points): 3 s on 16 vCPUs (AMD EPYC).", "Our DFT code, r²SCAN single point with band energies (4 atoms, 600 k-points, bands at 4 k-points): 4 s on 4 vCPUs (AMD EPYC).", "Our DFT code, r²SCAN DFPT Γ-point phonons, permittivity and Born charges with their ground state (4 atoms, 320 k-points, 320-point k-mesh for the density and further k-points of its own for the field's response): 8 s on 4 vCPUs (Intel Xeon).", "pydefect, finite-size charge corrections, 28 runs: 2 to 3 s each on 4 vCPUs, summing to 57 s.", "Its runs, timed or not, include those on the perfect crystal, and the semilocal search for the defect's structures."]}}